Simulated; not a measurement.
{"formula": "ZnSb2O6", "space_group": "P4_2/mnm", "property": "the gap in a hybrid made for molecules, with unscreened exchange at long range", "method": {"name": "a long-range corrected hybrid, starting from the crystal as relaxed in r²SCAN", "program": "dft", "settings": {"hybrid": "LC-wPBE"}, "run_in": "LC-ωPBE", "as_run": ["The DFT code calculated the crystal as relaxed in r²SCAN, with no atom moved, in LC-ωPBE, which has no exact exchange at short range and 100% at long range, on PBE."], "in_general": "CAM-B3LYP (Yanai et al., 2004) and LC-ωPBE (Vydrov and Scuseria, 2006) lack a crystal's screening. Spin–orbit coupling and zero-point motion are left out. Allowing for those, in our tests CAM-B3LYP's gaps were 1 to 3 eV too wide in semiconductors and main-group oxides, and LC-ωPBE's 4 to 5, reaching 5 and 7 with partly filled d shells. CAM-B3LYP was within about 1 eV in alkali halides and alkaline-earth fluorides. The DFT code gives the levels and the moments. Our own scripts find the band edges, taking levels between the k-mesh's points from a like hybrid of shorter range."}, "notes": ["The DFT code calculated the crystal as relaxed in r²SCAN, with no atom moved, in LC-ωPBE, which has no exact exchange at short range and 100% at long range, on PBE."], "structure": {"cell": {"a": 4.682, "c": 9.294}, "sites": [["Zn", "2a", 0, 0, 0], ["Sb", "4e", 0, 0, 0.3322], ["O", "4f", 0.3111, 0.3111, 0], ["O", "8j", 0.3007, 0.3007, 0.3267]], "relaxed_in": "r²SCAN", "starting_structure": "a measured one from the Crystallography Open Database"}, "values": {"band_gap_by_LC-ωPBE_in_eV": 8.17}, "notes_on_the_results": {"notes": ["Band gap (LC-ωPBE): 8.17 eV, indirect, from a point near k = (0.43, 0, 0) to Γ. The least direct gap is 8.34 eV, at Γ. r²SCAN's own gap is 1.65 eV, and its least direct gap is 1.67 eV. Here k is in the reciprocal axes of the conventional cell."]}, "run_times": {"this_calculation": ["LC-ωPBE single point (18 atoms, 75 k-points): 48 s on 16 vCPUs (AMD EPYC).", "The DFT code, double-range-separated hybrid single point with band energies (18 atoms, 75 k-points, bands at 6 k-points): 75 s on 16 vCPUs (AMD EPYC).", "Together these used 33 vCPU-minutes."]}}